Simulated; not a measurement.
{"step": "CH2CHCH2O* → CH2CHCHO* + H*", "face": "Ni(111)", "about": "Part of a network of reactions for the thermal atomic layer deposition of Ni on itself. The slab was cut from the crystal at rev-vdW-DF2's lattice (a = 3.497 Å), and is 6.1 Å thick, with its lowest 50% of atoms held. It's a magnet in rev-vdW-DF2, with up to 0.7 μB on an atom, and the learned potentials that proposed its structures take no spin. In rev-vdW-DF2's tests of this slab with Cl, CO and an adatom, a finer k-mesh than the energies' moved an energy of adsorption by up to 0.01 eV (0.8%), a wider cell (where the site was the same) by 0.007 eV (0.4%), and more held layers by 0.01 eV (0.6%), where the percentages are of those energies' mean size. r²SCAN+rVV10 makes the clean slab a stronger magnet than rev-vdW-DF2 does (0.81 μB an atom against 0.65), and can stand apart on it: counted from CH₄ and H₂, it puts a C atom 0.48 eV higher, against at most 0.13 on the pure metals without spin.", "method": "Plane-wave PAW DFT in our DFT code. rev-vdW-DF2 made the structures and vibrations, from starts that learned potentials proposed, and r²SCAN+rVV10, optB88-vdW and RPBE are single points on those structures. optB88-vdW is close kin to rev-vdW-DF2, so their agreement shows little, and RPBE has no dispersion, so it binds large fragments too weakly. A star marks what is adsorbed. Each fragment is alone in its cell on a clean face, where a film that grows is crowded and rough. Energies are electronic, with no zero-point energy unless they say so. The slab is Ni64, with its lowest 32 atoms held, in a cell of 0.85 nm² by 22.5 Å, with a dipole correction. Its k-mesh is 2×2 shifted for structures and 3×3 shifted for energies, which are extrapolated from a Gaussian smearing of 0.2 eV. Each energy had a search for lower electronic states. rev-vdW-DF2's also tested for a magnet, and the other methods have spin only where it found one. Wavenumbers are with the slab held still, so by the reduced mass the stretch of a bond to one of its atoms is too low, by up to about half where that atom is much the lighter. Reactants and products are each at their lowest found, and apart, from runs that aren't among those timed here. Atoms count as bonded within 1.22 times the sum of their covalent radii plus 0.1 Å, and hollows of different stacking aren't told apart.", "search": "The learned potential PET-MAD began 18 scans and 40 guesses with the bonds half made, and refined the lowest, which it also tried at 24 other places. Another learned potential climbed from 32 copies of the lowest tops. DFT tried 2 of the lowest paths, and a lower one may exist. Moves between sites and conformers are taken to be faster than the step. One calculator jumped between all these structures, which is the likely cause of any warning on its trajectory's energy.", "known_errors": ["Against 15 barriers of small molecules on Ru, Rh, Ir and NiAl, derived from measurements (three are those of functionals that match molecular beams, one of them RPBE), the mean absolute error was 0.41 eV (46% of the mean size) in rev-vdW-DF2, 0.50 (55%) in r²SCAN+rVV10, 0.35 (39%) in optB88-vdW and 0.16 (18%) in RPBE. On average rev-vdW-DF2 put the 7 from the gas 0.56 eV (77%) too low, the 5 splittings on the surface 0.29 eV (31%) too low and the 3 recombinations 0.28 eV (22%) too high. In rev-vdW-DF2, 29 differences between them of over 0.2 eV (0.87 on average) were 58% off, and 86% had the right sign. So rev-vdW-DF2 missed our pass mark (0.2 eV and 25%, with differences under 50% off and 85% right in sign). RPBE met it. Trends between faces are barely tested. No measured case had a halogen, a precursor or a large ligand, or was on Mo or a silicide.", "A random 162 steps were searched again on PET-MAD alone, about three times as hard and from another seed. In rev-vdW-DF2 its top was over 0.1 eV lower (about 14% of a typical barrier) in 24, and that much higher in 11. Only 10 of the lower ones were converged saddles that lead to the products, and those were at most 0.5 eV lower.", "As a test of the program alone, VASP made r²SCAN+rVV10 single points on the same structures for 1099 steps of smaller fragments without spin. Its barriers differed from our DFT code's by a mean 0.004 eV (0.6% of their mean size), and by at most 0.03."], "outcome": "The top is a saddle that was converged on DFT's forces, with a negative curvature along its mode. DFT relaxations from its two sides gave the structures before and after it. Those could stop at 0.05 eV/Å, so either may be a shelf and no true minimum.", "top_above_the_reactants_eV": {"rev-vdW-DF2": 0.45, "r²SCAN+rVV10": 0.57, "optB88-vdW": 0.51, "RPBE": 0.48, "range": "0.12 eV, 24% of their mean size (0.12 eV without RPBE)"}, "reaction_energy_eV": {"rev-vdW-DF2": -0.44, "r²SCAN+rVV10": -0.29, "optB88-vdW": -0.41, "RPBE": -0.38, "range": "0.15 eV, 39% of their mean size (0.15 eV without RPBE)", "signs": "agree"}, "rates": {"about": "By transition-state theory, at kT/h over the highest in free energy of the top and the two sides, with no tunnelling, diffusion or count of equivalent paths. Where two fragments meet, a constant is per site, and is to be multiplied by both coverages. The adsorbate's atoms vibrate harmonically on a rigid slab, with imaginary modes and those under 50 cm⁻¹ raised to that, which understates the entropy of what is loosely bound.", "°C": [200, 300, 400], "forward": {"rev-vdW-DF2_zero_point_change_to_the_top_eV": -0.14, "rev-vdW-DF2_prefactor_over_the_top_at_300_°C_per_s": "8.0e+12", "log10_rate_constant_per_s": {"rev-vdW-DF2": [9.4, 10.1, 10.6], "r²SCAN+rVV10": [8.2, 9.1, 9.7], "optB88-vdW": [8.8, 9.6, 10.1], "RPBE": [9.2, 9.9, 10.4], "range": [1.2, 1.0, 0.9], "range_without_RPBE": [1.2, 1.0, 0.9]}}, "backward": {"rev-vdW-DF2_zero_point_change_to_the_top_eV": -0.02, "rev-vdW-DF2_prefactor_over_the_top_at_300_°C_per_s": "7.0e+12", "log10_rate_constant_per_s": {"rev-vdW-DF2": [3.5, 5.2, 6.4], "r²SCAN+rVV10": [3.9, 5.5, 6.6], "optB88-vdW": [3.2, 4.9, 6.1], "RPBE": [3.8, 5.4, 6.6], "range": [0.7, 0.6, 0.5], "range_without_RPBE": [0.7, 0.6, 0.5]}}}, "in_rev-vdW-DF2": {"apart": {"CH2CHCH2O*": "C to 2 Ni; C to 1 Ni; O to 3 Ni", "CH2CHCHO*": "C to 1 Ni (×3); O to 2 Ni", "H*": "H to 3 Ni"}, "along_the_path": {"before": {"eV_against_the_top_on_the_structures_mesh": -0.46, "parting_C6–H8_Å": 1.1, "bonded": "C to 2 Ni; C to 1 Ni; O to 3 Ni"}, "top": {"eV_against_the_top_on_the_structures_mesh": 0.0, "parting_C6–H8_Å": 1.43, "bonded": "C to 1 Ni (×3); H to 1 Ni; O to 2 Ni"}, "after": {"eV_against_the_top_on_the_structures_mesh": -0.75, "parting_C6–H8_Å": 2.52, "bonded": "C to 2 Ni; C to 1 Ni (×2); H to 3 Ni; O to 2 Ni"}}, "at_the_top": {"bonds_to_the_slab_Å": {"C1–Ni(s)": [2.02], "C4–Ni(s)": [2.09], "C6–Ni(s)": [2.08], "H8–Ni(s)": [1.56], "O9–Ni(s)": [1.98, 2.06]}, "own_bonds_Å": {"C1–H2": 1.1, "C1–H3": 1.09, "C1–C4": 1.42, "C4–H5": 1.1, "C4–C6": 1.49, "C6–H7": 1.11, "C6–O9": 1.38}, "bader_charge_e": -0.64, "bader_charges_e": {"C1": -0.14, "H2": 0.05, "H3": 0.05, "C4": -0.12, "H5": 0.05, "C6": 0.47, "H7": 0.07, "H8": -0.05, "O9": -1.02}, "work_function_eV": {"clean": 5.33, "with_it": 4.52}, "d_band_centre_of_the_bonded_atoms_when_clean_eV": -1.46, "moment_of_the_cell_μB": {"clean": 41.45, "with_it": 40.84}, "largest_move_of_a_slab_atom_Å": 0.17, "wavenumbers_cm-1": "841i 93 123 168 290 294 332 403 566 620 673 710 843 873 904 989 1079 1114 1171 1257 1334 1418 1735 2895 2989 3010 3079", "structure_Å": "C1 0.00 0.00 2.08; H2 -0.95 -0.53 2.26; H3 0.88 -0.48 2.52; C4 -0.01 1.42 2.00; H5 0.86 1.97 2.37; C6 -1.26 2.23 2.00; H7 -1.39 2.82 2.93; H8 -1.10 3.49 1.34; O9 -2.43 1.60 1.63; Ni(s) 0.39 0.49 0.16; Ni(s) -0.80 2.71 0.02; Ni(s) -2.17 0.47 0.03; Ni(s) -3.37 2.62 0.10"}}, "run_times": ["a search for a fragment's poses with the learned potential PET-MAD (73 atoms): 452 s on 16 vCPUs (AMD EPYC).", "a search for a step's saddles with the learned potential PET-MAD (73 atoms): 1,783 s on 16 vCPUs (Intel Xeon).", "rev-vdW-DF2 search for a saddle and its ends in our DFT code, with the learned potential PET-MAD choosing the steps (73 atoms): 1,086 s on 16 vCPUs (AMD EPYC).", "rev-vdW-DF2 relaxation of a slab in our DFT code (64 atoms): 78 s on 16 vCPUs (AMD EPYC).", "rev-vdW-DF2 single point on a slab in our DFT code, with a search for lower electronic states, 3 runs (64 to 73 atoms): 145 to 168 s each on 16 vCPUs (AMD EPYC, Intel Xeon).", "r²SCAN+rVV10 single point on a slab in our DFT code, with a search for lower electronic states, 2 runs (64 to 73 atoms): 550 to 622 s each on 16 vCPUs (AMD EPYC, Intel Xeon).", "optB88-vdW single point on a slab in our DFT code, with a search for lower electronic states, 2 runs (64 to 73 atoms): 158 to 397 s each on 16 vCPUs (AMD EPYC, Intel Xeon).", "RPBE single point on a slab in our DFT code, with a search for lower electronic states, 2 runs (64 to 73 atoms): 138 to 316 s each on 16 vCPUs (AMD EPYC, Intel Xeon).", "searches for saddles and their ends with a learned potential, and not DFT (73 atoms): 17 s on one shared H100.", "rev-vdW-DF2 force constants of an adsorbate by finite differences in our DFT code, 2 runs (73 atoms): 538 to 1,422 s each on 16 vCPUs (AMD EPYC, Intel Xeon)."]}